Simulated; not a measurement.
{"formula": "LiCuCO3", "space_group": "P2_1/c", "property": "point defect", "of": {"defect": "Zn on Cu's site"}, "method": {"name": "HSE06 supercell at one k-point, with the atoms held where r²SCAN left them after a search in PBEsol, and corrected for its size", "program": "VASP 6.6.1, with our DFT code for the band gap and the permittivities, and pydefect 0.10.1 for the correction"}, "notes": ["Charges from +1 to −1 were calculated, in a supercell of 144 atoms whose images lie 9.3 Å apart. There, at one mean-value k-point, away from Γ, VASP relaxed eleven defect structures with PBEsol, and then, with r²SCAN, the best at each charge that the defect held. A relaxation stops, often at its first step in the second functional, once it is predicted to gain under 4 meV more in the first or 8 meV in the second, and that gain is counted. One that runs out of steps may have up to 50 meV left. The size correction (after Kumagai and Oba) uses a static permittivity of 6.3 to 9.9 by axis.", "Only the nearest neighbours are listed, so longer bonds may be left out.", "The remaining notes are on the crystal's structure and ground state.", "r²SCAN binds monovalent Cu in oxides too weakly against divalent Cu and the metal, by about 0.1 eV for each Cu atom in our test against measurement. So it makes Cu₂O unstable against CuO and Cu, though the real one is stable.", "r²SCAN puts Cu's and Ag's filled d levels too high, so such a compound's gap is typically 0.8 to 1.5 eV too narrow, and can close."], "caution": "Some of these results are doubtful; see the notes after them.", "values": {"host_band_gap_eV": 3.56, "stable_charges": [1, 0, -1], "transition_levels": [{"charges": "+1/0", "above_valence_band_eV": 1.68, "below_conduction_band_eV": 1.88}, {"charges": "0/-1", "above_valence_band_eV": 1.9, "below_conduction_band_eV": 1.67}]}, "structure": {"cell": {"a": 4.636, "b": 3.035, "c": 16.637, "beta": 95.21}, "sites": [["Li", "4e", 0.1754, 0.2492, 0.0609], ["Cu", "4e", 0.2976, 0.67, 0.7225], ["C", "4e", 0.2844, 0.17, 0.3831], ["O", "4e", 0.142, -0.0033, 0.3202], ["O", "4e", 0.1524, 0.2425, 0.445], ["O", "4e", 0.4417, 0.7386, 0.6177]], "relaxed_in": "r²SCAN", "starting_structure": "a calculated one from the Alexandria database"}, "ground_state": {"method": "r²SCAN", "program": "our DFT code", "energy_above_hull_meV_per_atom": 35, "magnetic_order": "none"}, "notes_on_the_results": {"notes": ["VASP then ran HSE06 on three of the defect's structures and on the perfect cell, with the atoms held. Those are the states that were stable in r²SCAN or might become so, and the hybrid hasn't tested any other charge. The valence-band top is the perfect cell's highest level, moved by r²SCAN's step from its k-point to the true top, and the gap of 3.6 eV is HSE06's by our DFT code.", "As the Fermi level rises through the gap, the defect's charge goes from +1 to 0, then −1. (+1/0) lies 1.68 eV above the valence-band top and 1.88 eV below the conduction-band bottom. (0/−1) lies 1.90 eV above the valence-band top and 1.67 eV below the conduction-band bottom.", "Counting from the valence-band top, the study from r²SCAN's energies, in the same gap, has (+1/0) at 1.73 eV; (0/−1) at 2.04 eV.", "At a charge of +1, it has 3 O at 1.94 to 2.05 Å, where Cu had 2 O at 1.91 to 1.93 Å, and lies 0.3 Å off the site. At a charge of 0, with one unpaired electron and 68% of the atoms' spin on two Cu and one Zn, it has 3 O at 2.13 to 2.25 Å and 2 Cu at 2.42 Å, where Cu had 3 O at 1.91 to 2.33 Å and 2 Cu at 2.52 Å. At a charge of −1, it has 2 O at 2.11 to 2.16 Å and 3 Cu at 2.29 to 2.55 Å, where Cu had 3 O at 1.91 to 2.33 Å and 1 Cu at 2.52 Å (of which 1 O is now 2.62 Å away).", "The charge 0 is stable by only 0.11 eV, which is within this method's error, so it may not be stable at all. HSE06 often makes so wide a gap too narrow, by a few tenths of an eV or, in the widest, by over 2 eV, so levels may lie further from one edge or both than is given, and one just inside the true gap may be missed.", "The remaining notes are on the crystal's structure and ground state.", "Learned potentials relaxed some other structures of this formula and put them higher, and DFT didn't calculate them, so one may still be lower."], "on_the_method": {"known_error": "Twenty donors' levels were 0.13 eV from measured ones on average, but the eight deeper than 0.1 eV were 0.3 off and the worst 1.2."}}, "run_times": {"this_property": ["Our DFT code, r²SCAN single point (24 atoms, 40 k-points): 17 s on 4 vCPUs (Intel Xeon).", "Our DFT code, HSE06 single point with band energies (24 atoms, 50 k-points, bands at 1 k-point): 60 s on 16 vCPUs (AMD EPYC).", "Our DFT code, r²SCAN single point with band energies (24 atoms, 100 k-points, bands at 4 k-points): 6 s on 16 vCPUs (AMD EPYC).", "Our DFT code, r²SCAN DFPT Γ-point phonons, permittivity and Born charges with their ground state (24 atoms, 70 k-points, further k-points of its own for the field's response): 49 s on 16 vCPUs (AMD EPYC).", "pydefect, finite-size charge corrections, 12 runs: 2 to 5 s each on 4 vCPUs (AMD EPYC), summing to 45 s.", "Its runs, timed or not, include those on the perfect crystal, and the semilocal search for the defect's structures."]}}